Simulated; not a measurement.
{"material": "amorphous Ga₀.₉Zr₀.₁O₁.₅₅ on 4H-SiC", "family": "amorphous insulators on GaN and silicon carbide", "design": {"channel": "4H-SiC", "host": "Ga", "guest": "Zr", "share": 0.1, "nitrogen": 0}, "what": "one periodic stack of amorphous Ga₀.₉Zr₀.₁O₁.₅₅ and 4H-SiC(0001), with two interfaces", "formula": "Ga40Zr4C120H24O80Si120", "method": "Quenched from the melt with the learned potential PET-MAD, and partly relaxed in r²SCAN with the channel's inner planes held. The barriers use this stack's line-up, HSE06 edges for the channel, and dielectric-dependent PBE0 edges for the vibrating glass. The channel is two mirrored halves, whose backs are capped with hydrogen and face each other across a gap.", "check_against_measurements": {"summary": "Barriers for holes were compared with 18 photoemission values from three groups, mostly of simple oxides on GaN. A change of insulator within one group's values was 0.63 eV off, against 1.03 eV for predicting no change, but among the metal oxides alone it was hardly better than predicting no change. Barriers for electrons failed the same check (1.6 eV off, no better than no change), and oxynitrides, the interface's own dipole and the other properties are unchecked.", "properties": {"barrier for holes": {"bar": "missed, with an error in a change of 0.63 eV, where 0.5 was allowed and predicting no change gives 1.03", "least_change_taken_as_resolved": "0.65 eV"}}, "failed": {"barrier for electrons": "an error in a change of 1.63 eV, against a bar of 0.50 and 1.60 for predicting no change"}}, "known_limit": "Against 12 measured cases on GaN and SiC, ten of this method's conduction edges were within about 0.8 eV, as often high as low. MgO's was about 3 eV too low, and that of an oxide of Al and Ti 1.5 eV too high. So a change in the barrier for electrons between insulators was no better than predicting none.", "caveats": ["By our own rule, a cell is partly crystallised if its cations' strongest Bragg peak is over half a perfect crystal's. Glassy ones have 0.15 to 0.4 of it, and some lie between.", "The hybrid's gaps of these glasses can miss those of real films by about 2 eV either way. Silica's is 9.9 eV against a measured 8.9 (Afanas'ev and Stesmans, 2000), and MgO's barriers on GaN are 2.3 eV for holes and 0.1 for electrons, against a measured 1.2 and 2.8 (Supardan and colleagues, 2019)."], "quench_ps": 14.1, "partly_crystallised": false, "strongest_bragg_peak_of_the_cations": 0.368, "barriers_ev": {"electrons": -0.854, "holes": 2.641}, "r2scan_gap_at_one_k_point_ev": 1.865, "largest_force_left_ev_angstrom": 0.088, "structure_from_learned_potential": {"lattice_angstrom": [[9.228, 5.328, 0.0], [-9.228, 5.328, 0.0], [0.0, 0.0, 45.065]], "sites_fractional": [["Si", 0.9991, 0.5048, 0.6098], ["Si", 0.1685, 0.8341, 0.6083], ["Si", 0.0021, 0.003, 0.6082], ["Si", 0.1665, 0.3364, 0.6073], ["Si", 0.3345, 0.6677, 0.6074], ["Si", 0.3322, 0.1705, 0.6074], ["Si", 0.4984, 0.4992, 0.6071], ["Si", 0.6655, 0.8359, 0.6084], ["Si", 0.496, 0.9989, 0.6089], ["Si", 0.6654, 0.3391, 0.6105], ["Si", 0.8333, 0.6679, 0.6089], ["Si", 0.8361, 0.1695, 0.6092], ["C", 0.1677, 0.6677, 0.5944], ["C", 0.3328, 0.0013, 0.5943], ["C", 0.1655, 0.1691, 0.5932], ["C", 0.3338, 0.5023, 0.5937], ["C", 0.4994, 0.8352, 0.5938], ["C", 0.5004, 0.3348, 0.5937], ["C", 0.6672, 0.6691, 0.5947], ["C", 0.8336, 0.0019, 0.5947], ["C", 0.6661, 0.1685, 0.5968], ["C", 0.8327, 0.5019, 0.5946], ["C", 0.0011, 0.8342, 0.5949], ["C", 0.9983, 0.3367, 0.5948], ["Si", 0.1666, 0.6666, 0.5525], ["Si", 0.3332, 0.9999, 0.5525], ["Si", 0.1663, 0.167, 0.5521], ["Si", 0.3334, 0.5004, 0.552], ["Si", 0.4998, 0.8337, 0.5522], ["Si", 0.5005, 0.3337, 0.5523], ["Si", 0.6671, 0.6672, 0.5526], ["Si", 0.8334, 0.0005, 0.5526], ["Si", 0.6666, 0.1672, 0.5534], ["Si", 0.833, 0.5001, 0.5529], ["Si", 0.0002, 0.8332, 0.5527], ["Si", 0.9991, 0.3338, 0.5527], ["C", 0.1667, 0.5, 0.5384], ["C", 0.3333, 0.8333, 0.5384], ["C", 0.1667, 1.0, 0.5384], ["C", 0.3333, 0.3333, 0.5384], ["C", 0.5, 0.6667, 0.5384], ["C", 0.5, 0.1667, 0.5384], ["C", 0.6667, 0.5, 0.5384], ["C", 0.8333, 0.8333, 0.5384], ["C", 0.6667, 1.0, 0.5384], ["C", 0.8333, 0.3333, 0.5384], ["C", 0.0, 0.6667, 0.5384], ["C", 0.0, 0.1667, 0.5384], ["Si", 0.1667, 0.5, 0.4964], ["Si", 0.3333, 0.8333, 0.4964], ["Si", 0.1667, 1.0, 0.4964], ["Si", 0.3333, 0.3333, 0.4964], ["Si", 0.5, 0.6667, 0.4964], ["Si", 0.5, 0.1667, 0.4964], ["Si", 0.6667, 0.5, 0.4964], ["Si", 0.8333, 0.8333, 0.4964], ["Si", 0.6667, 1.0, 0.4964], ["Si", 0.8333, 0.3333, 0.4964], ["Si", 0.0, 0.6667, 0.4964], ["Si", 0.0, 0.1667, 0.4964], ["C", 0.1667, 0.6667, 0.4824], ["C", 0.3333, 0.0, 0.4824], ["C", 0.1667, 0.1667, 0.4824], ["C", 0.3333, 0.5, 0.4824], ["C", 0.5, 0.8333, 0.4824], ["C", 0.5, 0.3333, 0.4824], ["C", 0.6667, 0.6667, 0.4824], ["C", 0.8333, 0.0, 0.4824], ["C", 0.6667, 0.1667, 0.4824], ["C", 0.8333, 0.5, 0.4824], ["C", 0.0, 0.8333, 0.4824], ["C", 0.0, 0.3333, 0.4824], ["Si", 0.1667, 0.6667, 0.4405], ["Si", 0.3333, 0.0, 0.4405], ["Si", 0.1667, 0.1667, 0.4405], ["Si", 0.3333, 0.5, 0.4405], ["Si", 0.5, 0.8333, 0.4405], ["Si", 0.5, 0.3333, 0.4405], ["Si", 0.6667, 0.6667, 0.4405], ["Si", 0.8333, 0.0, 0.4405], ["Si", 0.6667, 0.1667, 0.4405], ["Si", 0.8333, 0.5, 0.4405], ["Si", 0.0, 0.8333, 0.4405], ["Si", 0.0, 0.3333, 0.4405], ["C", 1.0, 0.5, 0.4266], ["C", 0.1667, 0.8333, 0.4266], ["C", 0.0, 0.0, 0.4266], ["C", 0.1667, 0.3333, 0.4266], ["C", 0.3333, 0.6667, 0.4266], ["C", 0.3333, 0.1667, 0.4266], ["C", 0.5, 0.5, 0.4266], ["C", 0.6667, 0.8333, 0.4266], ["C", 0.5, 1.0, 0.4266], ["C", 0.6667, 0.3333, 0.4266], ["C", 0.8333, 0.6667, 0.4266], ["C", 0.8333, 0.1667, 0.4266], ["Si", 1.0, 0.5, 0.3846], ["Si", 0.1667, 0.8333, 0.3846], ["Si", 0.0, 0.0, 0.3846], ["Si", 0.1667, 0.3333, 0.3846], ["Si", 0.3333, 0.6667, 0.3846], ["Si", 0.3333, 0.1667, 0.3846], ["Si", 0.5, 0.5, 0.3846], ["Si", 0.6667, 0.8333, 0.3846], ["Si", 0.5, 1.0, 0.3846], ["Si", 0.6667, 0.3333, 0.3846], ["Si", 0.8333, 0.6667, 0.3846], ["Si", 0.8333, 0.1667, 0.3846], ["C", 0.1667, 0.6667, 0.3706], ["C", 0.3333, 0.0, 0.3706], ["C", 0.1667, 0.1667, 0.3706], ["C", 0.3333, 0.5, 0.3706], ["C", 0.5, 0.8333, 0.3706], ["C", 0.5, 0.3333, 0.3706], ["C", 0.6667, 0.6667, 0.3706], ["C", 0.8333, 0.0, 0.3706], ["C", 0.6667, 0.1667, 0.3706], ["C", 0.8333, 0.5, 0.3706], ["C", 0.0, 0.8333, 0.3706], ["C", 0.0, 0.3333, 0.3706], ["H", 0.1667, 0.6667, 0.3469], ["H", 0.3333, 0.0, 0.3469], ["H", 0.1667, 0.1667, 0.3469], ["H", 0.3333, 0.5, 0.3469], ["H", 0.5, 0.8333, 0.3469], ["H", 0.5, 0.3333, 0.3469], ["H", 0.6667, 0.6667, 0.3469], ["H", 0.8333, 0.0, 0.3469], ["H", 0.6667, 0.1667, 0.3469], ["H", 0.8333, 0.5, 0.3469], ["H", 0.0, 0.8333, 0.3469], ["H", 0.0, 0.3333, 0.3469], ["Si", 0.9997, 0.4982, 0.0003], ["Si", 0.1669, 0.8347, 0.9993], ["Si", 0.0033, 0.0009, 0.0004], ["Si", 0.168, 0.3331, 0.0017], ["Si", 0.3361, 0.6652, 0.9998], ["Si", 0.3352, 0.1647, 0.9994], ["Si", 0.5026, 0.5011, 0.9994], ["Si", 0.6675, 0.8347, 1.0], ["Si", 0.4983, 0.9974, 0.999], ["Si", 0.6716, 0.3375, 0.9979], ["Si", 0.8356, 0.6671, 0.0004], ["Si", 0.8359, 0.1643, 0.9991], ["C", 0.1682, 0.6672, 0.0129], ["C", 0.3343, 0.9993, 0.0139], ["C", 0.1695, 0.1666, 0.0142], ["C", 0.3352, 0.4995, 0.0143], ["C", 0.5009, 0.8333, 0.0139], ["C", 0.5017, 0.3331, 0.0128], ["C", 0.6684, 0.6677, 0.0136], ["C", 0.8351, 0.9992, 0.0138], ["C", 0.6678, 0.1661, 0.012], ["C", 0.8355, 0.5015, 0.0143], ["C", 0.0013, 0.8338, 0.0141], ["C", 0.9999, 0.3317, 0.0143], ["Si", 0.167, 0.667, 0.0553], ["Si", 0.3336, 0.9999, 0.0556], ["Si", 0.1674, 0.1666, 0.056], ["Si", 0.3339, 0.5, 0.056], ["Si", 0.5001, 0.8335, 0.0557], ["Si", 0.5003, 0.3332, 0.0551], ["Si", 0.6669, 0.6668, 0.0557], ["Si", 0.8335, 0.9999, 0.0557], ["Si", 0.6668, 0.1667, 0.0548], ["Si", 0.8335, 0.5001, 0.0558], ["Si", 0.0002, 0.8333, 0.0559], ["Si", 0.9995, 0.3329, 0.056], ["C", 0.1667, 0.5, 0.0697], ["C", 0.3333, 0.8333, 0.0697], ["C", 0.1667, 1.0, 0.0697], ["C", 0.3333, 0.3333, 0.0697], ["C", 0.5, 0.6667, 0.0697], ["C", 0.5, 0.1667, 0.0697], ["C", 0.6667, 0.5, 0.0697], ["C", 0.8333, 0.8333, 0.0697], ["C", 0.6667, 1.0, 0.0697], ["C", 0.8333, 0.3333, 0.0697], ["C", 0.0, 0.6667, 0.0697], ["C", 0.0, 0.1667, 0.0697], ["Si", 0.1667, 0.5, 0.1117], ["Si", 0.3333, 0.8333, 0.1117], ["Si", 0.1667, 1.0, 0.1117], ["Si", 0.3333, 0.3333, 0.1117], ["Si", 0.5, 0.6667, 0.1117], ["Si", 0.5, 0.1667, 0.1117], ["Si", 0.6667, 0.5, 0.1117], ["Si", 0.8333, 0.8333, 0.1117], ["Si", 0.6667, 1.0, 0.1117], ["Si", 0.8333, 0.3333, 0.1117], ["Si", 0.0, 0.6667, 0.1117], ["Si", 0.0, 0.1667, 0.1117], ["C", 0.1667, 0.6667, 0.1257], ["C", 0.3333, 0.0, 0.1257], ["C", 0.1667, 0.1667, 0.1257], ["C", 0.3333, 0.5, 0.1257], ["C", 0.5, 0.8333, 0.1257], ["C", 0.5, 0.3333, 0.1257], ["C", 0.6667, 0.6667, 0.1257], ["C", 0.8333, 0.0, 0.1257], ["C", 0.6667, 0.1667, 0.1257], ["C", 0.8333, 0.5, 0.1257], ["C", 0.0, 0.8333, 0.1257], ["C", 0.0, 0.3333, 0.1257], ["Si", 0.1667, 0.6667, 0.1676], ["Si", 0.3333, 0.0, 0.1676], ["Si", 0.1667, 0.1667, 0.1676], ["Si", 0.3333, 0.5, 0.1676], ["Si", 0.5, 0.8333, 0.1676], ["Si", 0.5, 0.3333, 0.1676], ["Si", 0.6667, 0.6667, 0.1676], ["Si", 0.8333, 0.0, 0.1676], ["Si", 0.6667, 0.1667, 0.1676], ["Si", 0.8333, 0.5, 0.1676], ["Si", 0.0, 0.8333, 0.1676], ["Si", 0.0, 0.3333, 0.1676], ["C", 1.0, 0.5, 0.1815], ["C", 0.1667, 0.8333, 0.1815], ["C", 0.0, 0.0, 0.1815], ["C", 0.1667, 0.3333, 0.1815], ["C", 0.3333, 0.6667, 0.1815], ["C", 0.3333, 0.1667, 0.1815], ["C", 0.5, 0.5, 0.1815], ["C", 0.6667, 0.8333, 0.1815], ["C", 0.5, 1.0, 0.1815], ["C", 0.6667, 0.3333, 0.1815], ["C", 0.8333, 0.6667, 0.1815], ["C", 0.8333, 0.1667, 0.1815], ["Si", 1.0, 0.5, 0.2235], ["Si", 0.1667, 0.8333, 0.2235], ["Si", 0.0, 0.0, 0.2235], ["Si", 0.1667, 0.3333, 0.2235], ["Si", 0.3333, 0.6667, 0.2235], ["Si", 0.3333, 0.1667, 0.2235], ["Si", 0.5, 0.5, 0.2235], ["Si", 0.6667, 0.8333, 0.2235], ["Si", 0.5, 1.0, 0.2235], ["Si", 0.6667, 0.3333, 0.2235], ["Si", 0.8333, 0.6667, 0.2235], ["Si", 0.8333, 0.1667, 0.2235], ["C", 0.1667, 0.6667, 0.2375], ["C", 0.3333, 0.0, 0.2375], ["C", 0.1667, 0.1667, 0.2375], ["C", 0.3333, 0.5, 0.2375], ["C", 0.5, 0.8333, 0.2375], ["C", 0.5, 0.3333, 0.2375], ["C", 0.6667, 0.6667, 0.2375], ["C", 0.8333, 0.0, 0.2375], ["C", 0.6667, 0.1667, 0.2375], ["C", 0.8333, 0.5, 0.2375], ["C", 0.0, 0.8333, 0.2375], ["C", 0.0, 0.3333, 0.2375], ["H", 0.1667, 0.6667, 0.2612], ["H", 0.3333, 0.0, 0.2612], ["H", 0.1667, 0.1667, 0.2612], ["H", 0.3333, 0.5, 0.2612], ["H", 0.5, 0.8333, 0.2612], ["H", 0.5, 0.3333, 0.2612], ["H", 0.6667, 0.6667, 0.2612], ["H", 0.8333, 0.0, 0.2612], ["H", 0.6667, 0.1667, 0.2612], ["H", 0.8333, 0.5, 0.2612], ["H", 0.0, 0.8333, 0.2612], ["H", 0.0, 0.3333, 0.2612], ["O", 0.8638, 0.3488, 0.9169], ["O", 0.0023, 0.5192, 0.6458], ["Ga", 0.0105, 0.5293, 0.7876], ["O", 0.1396, 0.6289, 0.8655], ["O", 0.8008, 0.9719, 0.6988], ["Ga", 0.0199, 0.8582, 0.7842], ["Ga", 0.5063, 0.8115, 0.8226], ["O", 0.8362, 0.8404, 0.9215], ["O", 0.3289, 0.525, 0.6992], ["O", 0.1999, 0.8993, 0.853], ["Ga", 0.2643, 0.0522, 0.8796], ["O", 0.5327, 0.6676, 0.811], ["O", 0.0779, 0.0112, 0.7452], ["O", 0.3963, 0.8489, 0.7954], ["Ga", 0.1746, 0.0794, 0.6672], ["Ga", 0.8246, 0.0066, 0.9324], ["Ga", 0.1643, 0.6511, 0.9083], ["Ga", 0.8149, 0.8107, 0.6893], ["O", 0.8546, 0.1604, 0.9626], ["O", 0.3281, 0.1732, 0.6428], ["O", 0.3446, 0.6734, 0.6449], ["O", 0.0236, 0.3161, 0.8628], ["O", 0.0048, 0.8363, 0.6899], ["O", 0.3231, 0.1473, 0.9628], ["O", 0.4716, 0.8446, 0.6969], ["O", 0.6893, 0.1907, 0.8609], ["Ga", 0.0038, 0.3342, 0.9407], ["O", 0.216, 0.0008, 0.7949], ["Ga", 0.347, 0.5025, 0.9372], ["O", 0.2209, 0.357, 0.746], ["O", 0.5106, 0.3704, 0.7007], ["O", 0.0229, 0.7364, 0.7534], ["Ga", 0.9877, 0.6565, 0.6696], ["O", 0.2501, 0.2019, 0.8627], ["Ga", 0.321, 0.8127, 0.6676], ["O", 0.0078, 0.0072, 0.6442], ["Zr", 0.1586, 0.8953, 0.7232], ["O", 0.6853, 0.3565, 0.9627], ["O", 0.6557, 0.8422, 0.6446], ["Zr", 0.4968, 0.1828, 0.7165], ["O", 0.1646, 0.7039, 0.6976], ["Ga", 0.302, 0.4847, 0.7794], ["O", 0.7189, 0.5491, 0.7683], ["Ga", 0.998, 0.8259, 0.9361], ["Ga", 0.5577, 0.0251, 0.8836], ["Ga", 0.8672, 0.3257, 0.8777], ["O", 0.2673, 0.6321, 0.7517], ["O", 0.8243, 0.401, 0.8042], ["O", 0.0104, 0.1727, 0.9172], ["O", 0.4109, 0.2504, 0.7497], ["O", 0.3097, 0.4739, 0.8616], ["Ga", 0.4934, 0.8213, 0.9369], ["O", 0.8444, 0.1662, 0.6467], ["O", 0.9795, 0.4633, 0.7486], ["Ga", 0.8384, 0.6233, 0.735], ["Ga", 0.1622, 0.491, 0.8453], ["O", 0.331, 0.8188, 0.9175], ["O", 0.3483, 0.6601, 0.9637], ["O", 0.63, 0.867, 0.7611], ["O", 0.8393, 0.6701, 0.9636], ["Ga", 0.3513, 0.1977, 0.7878], ["O", 0.1673, 0.3314, 0.965], ["O", 0.6326, 0.6492, 0.6861], ["O", 0.9052, 0.1459, 0.7467], ["O", 0.8337, 0.664, 0.6456], ["Ga", 0.1679, 0.3028, 0.8871], ["Ga", 0.8298, 0.489, 0.9373], ["Ga", 0.392, 0.3775, 0.8438], ["Ga", 0.8456, 0.2779, 0.7298], ["O", 0.4766, 0.8894, 0.8539], ["O", 0.5077, 0.5166, 0.9632], ["O", 0.2952, 0.0509, 0.6944], ["O", 0.8468, 0.8557, 0.7862], ["O", 0.0643, 0.7139, 0.8091], ["O", 0.3729, 0.9681, 0.7395], ["Zr", 0.4392, 0.8229, 0.7449], ["Ga", 0.3327, 0.9857, 0.9377], ["O", 0.1697, 0.4823, 0.9173], ["O", 0.9992, 0.3595, 0.7007], ["O", 0.1636, 0.9969, 0.9165], ["O", 0.7008, 0.5333, 0.9142], ["O", 0.3271, 0.3458, 0.8042], ["Zr", 0.6648, 0.0036, 0.6743], ["Ga", 0.0212, 0.7029, 0.8525], ["O", 0.8272, 0.5457, 0.698], ["O", 0.4847, 0.9797, 0.6458], ["O", 0.9988, 0.6636, 0.917], ["O", 0.1617, 0.8472, 0.963], ["Ga", 0.1727, 0.1626, 0.9408], ["O", 0.4946, 0.4976, 0.6433], ["Ga", 0.6509, 0.6879, 0.7778], ["O", 0.0136, 0.0066, 0.9637], ["Ga", 0.653, 0.4909, 0.6704], ["O", 0.5043, 0.6644, 0.9183], ["O", 0.4776, 0.5672, 0.7564], ["O", 0.8752, 0.7378, 0.8584], ["Ga", 0.4079, 0.4359, 0.7246], ["O", 0.661, 0.3534, 0.6463], ["O", 0.9901, 0.4827, 0.9641], ["Ga", 0.2686, 0.8811, 0.8166], ["Ga", 0.4599, 0.6187, 0.6684], ["O", 0.8445, 0.4744, 0.8609], ["O", 0.6738, 0.162, 0.7], ["O", 0.4784, 0.978, 0.9626], ["Ga", 0.0238, 0.264, 0.6691], ["O", 0.1732, 0.8252, 0.6453], ["O", 0.6658, 0.8431, 0.9632], ["O", 0.2988, 0.3252, 0.9174], ["O", 0.1688, 0.3466, 0.6429], ["Ga", 0.7406, 0.5705, 0.8751], ["Ga", 0.6666, 0.6664, 0.9359], ["Ga", 0.6741, 0.3638, 0.7781], ["O", 0.6493, 0.9776, 0.9134], ["Ga", 0.6791, 0.3313, 0.837], ["O", 0.5325, 0.2445, 0.8057], ["Ga", 0.8216, 0.9439, 0.7485], ["Ga", 0.1539, 0.5289, 0.7185], ["O", 0.6763, 0.2616, 0.7468], ["Ga", 0.0851, 0.181, 0.7323], ["O", 0.7941, 0.771, 0.7316], ["O", 0.1613, 0.5007, 0.8043], ["O", 0.1109, 0.1785, 0.6921], ["O", 0.4324, 0.0845, 0.8997], ["O", 0.5825, 0.4317, 0.8515]]}, "structure_after_r2scan": {"lattice_angstrom": [[9.228, 5.328, 0.0], [-9.228, 5.328, 0.0], [0.0, 0.0, 45.065]], "sites_fractional": [["Si", 0.9989, 0.4996, 0.6091], ["Si", 0.1655, 0.8319, 0.6083], ["Si", 0.002, 0.0019, 0.6087], ["Si", 0.166, 0.333, 0.6065], ["Si", 0.3338, 0.6664, 0.6068], ["Si", 0.3325, 0.17, 0.6074], ["Si", 0.4981, 0.4979, 0.6068], ["Si", 0.6653, 0.8359, 0.6086], ["Si", 0.495, 0.9981, 0.6085], ["Si", 0.6643, 0.337, 0.6103], ["Si", 0.8332, 0.6647, 0.6085], ["Si", 0.8335, 0.1676, 0.6087], ["C", 0.166, 0.6654, 0.5945], ["C", 0.3311, 0.9998, 0.5947], ["C", 0.1657, 0.1672, 0.593], ["C", 0.3327, 0.5005, 0.5936], ["C", 0.4988, 0.834, 0.5938], ["C", 0.5005, 0.3339, 0.5935], ["C", 0.6671, 0.6684, 0.5951], ["C", 0.8333, 0.001, 0.595], ["C", 0.6646, 0.1671, 0.5965], ["C", 0.8333, 0.4991, 0.5946], ["C", 0.9993, 0.8326, 0.5951], ["C", 0.9981, 0.3338, 0.5945], ["Si", 0.1662, 0.6662, 0.5523], ["Si", 0.3328, 0.9997, 0.5525], ["Si", 0.1664, 0.1665, 0.5519], ["Si", 0.3333, 0.5, 0.5518], ["Si", 0.4998, 0.8336, 0.5521], ["Si", 0.5004, 0.3334, 0.5521], ["Si", 0.6672, 0.6672, 0.5526], ["Si", 0.8334, 0.0002, 0.5527], ["Si", 0.6662, 0.1669, 0.5531], ["Si", 0.8332, 0.4995, 0.5527], ["Si", 1.0, 0.8331, 0.5527], ["Si", 0.9991, 0.3332, 0.5523], ["C", 0.1667, 0.5, 0.5384], ["C", 0.3333, 0.8333, 0.5384], ["C", 0.1667, 1.0, 0.5384], ["C", 0.3333, 0.3333, 0.5384], ["C", 0.5, 0.6667, 0.5384], ["C", 0.5, 0.1667, 0.5384], ["C", 0.6667, 0.5, 0.5384], ["C", 0.8333, 0.8333, 0.5384], ["C", 0.6667, 1.0, 0.5384], ["C", 0.8333, 0.3333, 0.5384], ["C", 0.0, 0.6667, 0.5384], ["C", 0.0, 0.1667, 0.5384], ["Si", 0.1667, 0.5, 0.4964], ["Si", 0.3333, 0.8333, 0.4964], ["Si", 0.1667, 1.0, 0.4964], ["Si", 0.3333, 0.3333, 0.4964], ["Si", 0.5, 0.6667, 0.4964], ["Si", 0.5, 0.1667, 0.4964], ["Si", 0.6667, 0.5, 0.4964], ["Si", 0.8333, 0.8333, 0.4964], ["Si", 0.6667, 1.0, 0.4964], ["Si", 0.8333, 0.3333, 0.4964], ["Si", 0.0, 0.6667, 0.4964], ["Si", 0.0, 0.1667, 0.4964], ["C", 0.1667, 0.6667, 0.4824], ["C", 0.3333, 0.0, 0.4824], ["C", 0.1667, 0.1667, 0.4824], ["C", 0.3333, 0.5, 0.4824], ["C", 0.5, 0.8333, 0.4824], ["C", 0.5, 0.3333, 0.4824], ["C", 0.6667, 0.6667, 0.4824], ["C", 0.8333, 0.0, 0.4824], ["C", 0.6667, 0.1667, 0.4824], ["C", 0.8333, 0.5, 0.4824], ["C", 0.0, 0.8333, 0.4824], ["C", 0.0, 0.3333, 0.4824], ["Si", 0.1667, 0.6667, 0.4405], ["Si", 0.3333, 0.0, 0.4405], ["Si", 0.1667, 0.1667, 0.4405], ["Si", 0.3333, 0.5, 0.4405], ["Si", 0.5, 0.8333, 0.4405], ["Si", 0.5, 0.3333, 0.4405], ["Si", 0.6667, 0.6667, 0.4405], ["Si", 0.8333, 0.0, 0.4405], ["Si", 0.6667, 0.1667, 0.4405], ["Si", 0.8333, 0.5, 0.4405], ["Si", 0.0, 0.8333, 0.4405], ["Si", 0.0, 0.3333, 0.4405], ["C", 1.0, 0.5, 0.4266], ["C", 0.1667, 0.8333, 0.4266], ["C", 0.0, 0.0, 0.4266], ["C", 0.1667, 0.3333, 0.4266], ["C", 0.3333, 0.6667, 0.4266], ["C", 0.3333, 0.1667, 0.4266], ["C", 0.5, 0.5, 0.4266], ["C", 0.6667, 0.8333, 0.4266], ["C", 0.5, 1.0, 0.4266], ["C", 0.6667, 0.3333, 0.4266], ["C", 0.8333, 0.6667, 0.4266], ["C", 0.8333, 0.1667, 0.4266], ["Si", 1.0, 0.5, 0.3846], ["Si", 0.1667, 0.8333, 0.3846], ["Si", 0.0, 0.0, 0.3846], ["Si", 0.1667, 0.3333, 0.3846], ["Si", 0.3333, 0.6667, 0.3846], ["Si", 0.3333, 0.1667, 0.3846], ["Si", 0.5, 0.5, 0.3846], ["Si", 0.6667, 0.8333, 0.3846], ["Si", 0.5, 1.0, 0.3846], ["Si", 0.6667, 0.3333, 0.3846], ["Si", 0.8333, 0.6667, 0.3846], ["Si", 0.8333, 0.1667, 0.3846], ["C", 0.1667, 0.6667, 0.3706], ["C", 0.3333, 0.0, 0.3706], ["C", 0.1667, 0.1667, 0.3706], ["C", 0.3333, 0.5, 0.3706], ["C", 0.5, 0.8333, 0.3706], ["C", 0.5, 0.3333, 0.3706], ["C", 0.6667, 0.6667, 0.3706], ["C", 0.8333, 0.0, 0.3706], ["C", 0.6667, 0.1667, 0.3706], ["C", 0.8333, 0.5, 0.3706], ["C", 0.0, 0.8333, 0.3706], ["C", 0.0, 0.3333, 0.3706], ["H", 0.1667, 0.6667, 0.3469], ["H", 0.3333, 0.0, 0.3469], ["H", 0.1667, 0.1667, 0.3469], ["H", 0.3333, 0.5, 0.3469], ["H", 0.5, 0.8333, 0.3469], ["H", 0.5, 0.3333, 0.3469], ["H", 0.6667, 0.6667, 0.3469], ["H", 0.8333, 0.0, 0.3469], ["H", 0.6667, 0.1667, 0.3469], ["H", 0.8333, 0.5, 0.3469], ["H", 0.0, 0.8333, 0.3469], ["H", 0.0, 0.3333, 0.3469], ["Si", 0.9988, 0.4977, 0.0004], ["Si", 0.1657, 0.8339, 0.9995], ["Si", 0.0022, 0.0002, 0.0005], ["Si", 0.1672, 0.3326, 0.0018], ["Si", 0.3348, 0.6644, 1.0], ["Si", 0.3344, 0.1642, 0.9994], ["Si", 0.5014, 0.5003, 0.9997], ["Si", 0.6664, 0.8343, 0.0002], ["Si", 0.4969, 0.9966, 0.9992], ["Si", 0.6704, 0.3366, 0.9982], ["Si", 0.8342, 0.6664, 0.0007], ["Si", 0.8347, 0.1636, 0.9993], ["C", 0.1674, 0.6666, 0.0129], ["C", 0.3333, 0.9988, 0.0138], ["C", 0.1686, 0.1662, 0.0141], ["C", 0.3342, 0.4987, 0.0143], ["C", 0.4999, 0.8328, 0.0139], ["C", 0.5008, 0.3324, 0.0127], ["C", 0.6674, 0.6672, 0.0136], ["C", 0.8343, 0.9987, 0.0138], ["C", 0.6667, 0.1653, 0.0119], ["C", 0.8347, 0.5008, 0.0143], ["C", 0.0002, 0.8331, 0.0141], ["C", 0.9993, 0.3313, 0.0142], ["Si", 0.1668, 0.6669, 0.0554], ["Si", 0.3334, 0.9998, 0.0557], ["Si", 0.1673, 0.1665, 0.056], ["Si", 0.3336, 0.4998, 0.056], ["Si", 0.4999, 0.8334, 0.0557], ["Si", 0.5, 0.3329, 0.0552], ["Si", 0.6667, 0.6667, 0.0557], ["Si", 0.8334, 0.9997, 0.0558], ["Si", 0.6665, 0.1664, 0.0549], ["Si", 0.8334, 0.5, 0.0558], ["Si", 1.0, 0.8331, 0.0559], ["Si", 0.9994, 0.3327, 0.056], ["C", 0.1667, 0.5, 0.0697], ["C", 0.3333, 0.8333, 0.0697], ["C", 0.1667, 1.0, 0.0697], ["C", 0.3333, 0.3333, 0.0697], ["C", 0.5, 0.6667, 0.0697], ["C", 0.5, 0.1667, 0.0697], ["C", 0.6667, 0.5, 0.0697], ["C", 0.8333, 0.8333, 0.0697], ["C", 0.6667, 1.0, 0.0697], ["C", 0.8333, 0.3333, 0.0697], ["C", 0.0, 0.6667, 0.0697], ["C", 0.0, 0.1667, 0.0697], ["Si", 0.1667, 0.5, 0.1117], ["Si", 0.3333, 0.8333, 0.1117], ["Si", 0.1667, 1.0, 0.1117], ["Si", 0.3333, 0.3333, 0.1117], ["Si", 0.5, 0.6667, 0.1117], ["Si", 0.5, 0.1667, 0.1117], ["Si", 0.6667, 0.5, 0.1117], ["Si", 0.8333, 0.8333, 0.1117], ["Si", 0.6667, 1.0, 0.1117], ["Si", 0.8333, 0.3333, 0.1117], ["Si", 0.0, 0.6667, 0.1117], ["Si", 0.0, 0.1667, 0.1117], ["C", 0.1667, 0.6667, 0.1257], ["C", 0.3333, 0.0, 0.1257], ["C", 0.1667, 0.1667, 0.1257], ["C", 0.3333, 0.5, 0.1257], ["C", 0.5, 0.8333, 0.1257], ["C", 0.5, 0.3333, 0.1257], ["C", 0.6667, 0.6667, 0.1257], ["C", 0.8333, 0.0, 0.1257], ["C", 0.6667, 0.1667, 0.1257], ["C", 0.8333, 0.5, 0.1257], ["C", 0.0, 0.8333, 0.1257], ["C", 0.0, 0.3333, 0.1257], ["Si", 0.1667, 0.6667, 0.1676], ["Si", 0.3333, 0.0, 0.1676], ["Si", 0.1667, 0.1667, 0.1676], ["Si", 0.3333, 0.5, 0.1676], ["Si", 0.5, 0.8333, 0.1676], ["Si", 0.5, 0.3333, 0.1676], ["Si", 0.6667, 0.6667, 0.1676], ["Si", 0.8333, 0.0, 0.1676], ["Si", 0.6667, 0.1667, 0.1676], ["Si", 0.8333, 0.5, 0.1676], ["Si", 0.0, 0.8333, 0.1676], ["Si", 0.0, 0.3333, 0.1676], ["C", 1.0, 0.5, 0.1815], ["C", 0.1667, 0.8333, 0.1815], ["C", 0.0, 0.0, 0.1815], ["C", 0.1667, 0.3333, 0.1815], ["C", 0.3333, 0.6667, 0.1815], ["C", 0.3333, 0.1667, 0.1815], ["C", 0.5, 0.5, 0.1815], ["C", 0.6667, 0.8333, 0.1815], ["C", 0.5, 1.0, 0.1815], ["C", 0.6667, 0.3333, 0.1815], ["C", 0.8333, 0.6667, 0.1815], ["C", 0.8333, 0.1667, 0.1815], ["Si", 1.0, 0.5, 0.2235], ["Si", 0.1667, 0.8333, 0.2235], ["Si", 0.0, 0.0, 0.2235], ["Si", 0.1667, 0.3333, 0.2235], ["Si", 0.3333, 0.6667, 0.2235], ["Si", 0.3333, 0.1667, 0.2235], ["Si", 0.5, 0.5, 0.2235], ["Si", 0.6667, 0.8333, 0.2235], ["Si", 0.5, 1.0, 0.2235], ["Si", 0.6667, 0.3333, 0.2235], ["Si", 0.8333, 0.6667, 0.2235], ["Si", 0.8333, 0.1667, 0.2235], ["C", 0.1667, 0.6667, 0.2375], ["C", 0.3333, 0.0, 0.2375], ["C", 0.1667, 0.1667, 0.2375], ["C", 0.3333, 0.5, 0.2375], ["C", 0.5, 0.8333, 0.2375], ["C", 0.5, 0.3333, 0.2375], ["C", 0.6667, 0.6667, 0.2375], ["C", 0.8333, 0.0, 0.2375], ["C", 0.6667, 0.1667, 0.2375], ["C", 0.8333, 0.5, 0.2375], ["C", 0.0, 0.8333, 0.2375], ["C", 0.0, 0.3333, 0.2375], ["H", 0.1667, 0.6667, 0.2612], ["H", 0.3333, 0.0, 0.2612], ["H", 0.1667, 0.1667, 0.2612], ["H", 0.3333, 0.5, 0.2612], ["H", 0.5, 0.8333, 0.2612], ["H", 0.5, 0.3333, 0.2612], ["H", 0.6667, 0.6667, 0.2612], ["H", 0.8333, 0.0, 0.2612], ["H", 0.6667, 0.1667, 0.2612], ["H", 0.8333, 0.5, 0.2612], ["H", 0.0, 0.8333, 0.2612], ["H", 0.0, 0.3333, 0.2612], ["O", 0.8617, 0.3483, 0.9171], ["O", 0.0025, 0.4962, 0.6464], ["Ga", 0.9959, 0.5231, 0.7911], ["O", 0.1339, 0.6277, 0.8668], ["O", 0.7836, 0.9643, 0.7019], ["Ga", 0.0078, 0.9112, 0.7772], ["Ga", 0.4869, 0.8165, 0.8196], ["O", 0.8335, 0.8395, 0.9216], ["O", 0.3272, 0.5228, 0.6972], ["O", 0.1932, 0.9016, 0.8513], ["Ga", 0.2588, 0.0493, 0.8794], ["O", 0.4992, 0.67, 0.8034], ["O", 0.0504, 0.0295, 0.7418], ["O", 0.3813, 0.8671, 0.7934], ["Ga", 0.1738, 0.1484, 0.6647], ["Ga", 0.8211, 0.0045, 0.9329], ["Ga", 0.16, 0.6485, 0.9093], ["Ga", 0.8034, 0.804, 0.6943], ["O", 0.8535, 0.1592, 0.9627], ["O", 0.3298, 0.1792, 0.6429], ["O", 0.3421, 0.6701, 0.6445], ["O", 0.019, 0.3164, 0.8629], ["O", 0.9845, 0.8229, 0.6899], ["O", 0.3214, 0.1466, 0.9626], ["O", 0.4648, 0.8499, 0.6963], ["O", 0.6826, 0.1864, 0.8614], ["Ga", 0.0006, 0.3326, 0.9412], ["O", 0.1978, 0.016, 0.793], ["Ga", 0.3451, 0.5006, 0.9377], ["O", 0.2138, 0.3703, 0.7461], ["O", 0.5068, 0.3772, 0.699], ["O", 0.0314, 0.7782, 0.754], ["Ga", 0.983, 0.6495, 0.6703], ["O", 0.2442, 0.1998, 0.8628], ["Ga", 0.3194, 0.8117, 0.6664], ["O", 0.0119, 0.0105, 0.6444], ["Zr", 0.1454, 0.9157, 0.7189], ["O", 0.6835, 0.3546, 0.9629], ["O", 0.6539, 0.8474, 0.6449], ["Zr", 0.487, 0.191, 0.7144], ["O", 0.1639, 0.7095, 0.6964], ["Ga", 0.3141, 0.5049, 0.7807], ["O", 0.721, 0.5566, 0.7715], ["Ga", 0.9949, 0.8255, 0.9369], ["Ga", 0.5535, 0.0199, 0.8837], ["Ga", 0.8613, 0.3222, 0.878], ["O", 0.2597, 0.6383, 0.7507], ["O", 0.8097, 0.3839, 0.8057], ["O", 0.0075, 0.1713, 0.9173], ["O", 0.4017, 0.2615, 0.7484], ["O", 0.3044, 0.4733, 0.8618], ["Ga", 0.4904, 0.8194, 0.9375], ["O", 0.8378, 0.173, 0.6465], ["O", 0.9339, 0.4881, 0.7517], ["Ga", 0.8547, 0.6169, 0.739], ["Ga", 0.158, 0.4926, 0.8457], ["O", 0.3278, 0.8166, 0.9177], ["O", 0.3464, 0.6583, 0.9638], ["O", 0.6117, 0.8791, 0.757], ["O", 0.8365, 0.6694, 0.9637], ["Ga", 0.3471, 0.2104, 0.787], ["O", 0.1664, 0.3302, 0.9649], ["O", 0.6319, 0.6499, 0.685], ["O", 0.8873, 0.1696, 0.7456], ["O", 0.834, 0.6502, 0.6452], ["Ga", 0.1618, 0.3023, 0.8876], ["Ga", 0.827, 0.4875, 0.9379], ["Ga", 0.3848, 0.3746, 0.8446], ["Ga", 0.8315, 0.3015, 0.7289], ["O", 0.4826, 0.8846, 0.854], ["O", 0.5053, 0.5151, 0.9633], ["O", 0.2658, 0.0973, 0.6965], ["O", 0.8287, 0.8842, 0.7849], ["O", 0.0565, 0.7001, 0.8109], ["O", 0.3581, 0.9811, 0.7342], ["Zr", 0.421, 0.8382, 0.7452], ["Ga", 0.3291, 0.9833, 0.938], ["O", 0.1669, 0.4804, 0.9176], ["O", 0.9983, 0.3951, 0.7029], ["O", 0.161, 0.995, 0.9164], ["O", 0.6966, 0.5305, 0.9147], ["O", 0.3263, 0.3559, 0.8044], ["Zr", 0.6616, 0.0082, 0.6742], ["Ga", 0.0179, 0.7031, 0.8531], ["O", 0.8241, 0.5424, 0.6992], ["O", 0.4826, 0.9814, 0.6457], ["O", 0.9956, 0.6629, 0.9175], ["O", 0.1593, 0.8463, 0.963], ["Ga", 0.1715, 0.1622, 0.941], ["O", 0.4931, 0.4962, 0.643], ["Ga", 0.6505, 0.6945, 0.7719], ["O", 0.0119, 0.0049, 0.9636], ["Ga", 0.6557, 0.4925, 0.6698], ["O", 0.5017, 0.6627, 0.9185], ["O", 0.4753, 0.5664, 0.7536], ["O", 0.8693, 0.7337, 0.859], ["Ga", 0.3977, 0.4274, 0.7249], ["O", 0.66, 0.3504, 0.6461], ["O", 0.9881, 0.4817, 0.9642], ["Ga", 0.2344, 0.8795, 0.8124], ["Ga", 0.4626, 0.6205, 0.6673], ["O", 0.836, 0.4691, 0.8614], ["O", 0.6694, 0.1716, 0.6987], ["O", 0.4748, 0.9755, 0.9626], ["Ga", 0.0124, 0.3195, 0.666], ["O", 0.1651, 0.8133, 0.6452], ["O", 0.6645, 0.8425, 0.9633], ["O", 0.2963, 0.3242, 0.9171], ["O", 0.1622, 0.3314, 0.6428], ["Ga", 0.7357, 0.5666, 0.8757], ["Ga", 0.6643, 0.6652, 0.9365], ["Ga", 0.6687, 0.3672, 0.7791], ["O", 0.646, 0.9761, 0.9138], ["Ga", 0.6694, 0.3256, 0.8379], ["O", 0.5211, 0.2443, 0.8054], ["Ga", 0.8025, 0.9632, 0.7459], ["Ga", 0.1782, 0.5471, 0.7153], ["O", 0.6559, 0.2668, 0.746], ["Ga", 0.0658, 0.2065, 0.7306], ["O", 0.781, 0.7616, 0.7353], ["O", 0.154, 0.4993, 0.8043], ["O", 0.0756, 0.2065, 0.6905], ["O", 0.4268, 0.0794, 0.8989], ["O", 0.5755, 0.4293, 0.8519]]}, "definitions": "The barrier for holes is the channel's valence edge less the insulator's, and that for electrons is the insulator's conduction edge less the channel's. By our own rule, the glass's valence edge passes over one filled level for every 20 anions, which in oxides usually puts it 0.2 to 0.7 eV under the highest, and with nitrogen can put it further. Its conduction edge passes over up to as many empty levels that are spread over fewer than ten atoms.", "run_times": ["r²SCAN and HSE06 on the channel's crystal (8 atoms): 8 s on 16 vCPUs (Intel Xeon).", "melt, quench and vibrations of the glass with PET-MAD, 6 runs (120 atoms): 2,066 to 2,532 s each on 4 vCPUs (AMD EPYC).", "r²SCAN relaxation of the glass in the DFT code, 6 runs (120 atoms): 149 to 357 s each on 16 vCPUs (AMD EPYC, Intel Xeon).", "levels of the glass in the DFT code, once with HSE06 and twice with dielectric-dependent PBE0, 6 runs (120 atoms): 392 to 522 s each on 16 vCPUs (AMD EPYC).", "melt and quench of the insulator on the channel with PET-MAD, 10 runs (292 atoms): 1,098 to 2,072 s each on 16 vCPUs (AMD EPYC).", "r²SCAN relaxation of the stack in the DFT code, 10 runs (388 atoms): 188 to 617 s each on 16 vCPUs (AMD EPYC, Intel Xeon)."]}